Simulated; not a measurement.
{"material": "amorphous B₀.₉Al₀.₁N₁ on GaN", "family": "amorphous insulators on GaN and silicon carbide", "design": {"channel": "GaN", "host": "B", "guest": "Al", "share": 0.1, "nitrogen": 1}, "what": "one cell of amorphous B₀.₉Al₀.₁N₁", "formula": "Al8B69N77", "method": "Quenched from the melt with the learned potential PET-MAD, which also gave the vibrations, and relaxed with its cell in r²SCAN (our DFT code). The gap with vibrations is from one snapshot, so its difference from the gap at rest is noisy. A gap is at Γ. It passes over one filled level for every 20 anions, and up to as many empty ones that are spread over fewer than ten atoms. The optical permittivity is from r²SCAN in VASP.", "check_against_measurements": {"summary": "Barriers for holes were compared with 18 photoemission values from three groups, mostly of simple oxides on GaN. A change of insulator within one group's values was 0.63 eV off, against 1.03 eV for predicting no change, but among the metal oxides alone it was hardly better than predicting no change. Barriers for electrons failed the same check (1.6 eV off, no better than no change), and oxynitrides, the interface's own dipole and the other properties are unchecked.", "properties": {"barrier for holes": {"bar": "missed, with an error in a change of 0.63 eV, where 0.5 was allowed and predicting no change gives 1.03", "least_change_taken_as_resolved": "0.65 eV"}}, "failed": {"barrier for electrons": "an error in a change of 1.63 eV, against a bar of 0.50 and 1.60 for predicting no change"}}, "known_limit": "Against 12 measured cases on GaN and SiC, ten of this method's conduction edges were within about 0.8 eV, as often high as low. MgO's was about 3 eV too low, and that of an oxide of Al and Ti 1.5 eV too high. So a change in the barrier for electrons between insulators was no better than predicting none.", "caveats": ["By our own rule, a cell is partly crystallised if its cations' strongest Bragg peak is over half a perfect crystal's. Glassy ones have 0.15 to 0.4 of it, and some lie between.", "The hybrid's gaps of these glasses can miss those of real films by about 2 eV either way. Silica's is 9.9 eV against a measured 8.9 (Afanas'ev and Stesmans, 2000), and MgO's barriers on GaN are 2.3 eV for holes and 0.1 for electrons, against a measured 1.2 and 2.8 (Supardan and colleagues, 2019)."], "quench_ps": 13.8, "partly_crystallised": false, "density_g_cm3": 2.162, "optical_permittivity_zz": 3.861, "gap_ev": {"r2scan": 3.562, "hse06": 4.398, "dielectric_dependent_pbe0": 5.239, "dielectric_dependent_pbe0_with_vibrations": 4.623}, "cations": {"Al": {"anions_around": 4.125, "median_bond_angstrom": 1.91}, "B": {"anions_around": 2.971, "median_bond_angstrom": 1.453}}, "largest_force_left_ev_angstrom": 0.021, "structure_from_learned_potential": {"lattice_angstrom": [[11.578, 0.0, 0.0], [0.0, 11.578, 0.0], [0.0, 0.0, 11.578]], "sites_fractional": [["Al", 0.6461, 0.9785, 0.4282], ["N", 0.6944, 0.4452, 0.2063], ["B", 0.6513, 0.3733, 0.1164], ["N", 0.5099, 0.0948, 0.2246], ["N", 0.3459, 0.0651, 0.7993], ["N", 0.2395, 0.151, 0.6268], ["B", 0.0587, 0.3776, 0.094], ["B", 0.4448, 0.9933, 0.8377], ["N", 0.7141, 0.3235, 0.4756], ["N", 0.4766, 0.957, 0.4134], ["N", 0.6589, 0.0213, 0.0875], ["B", 0.1422, 0.5174, 0.9664], ["N", 0.6869, 0.712, 0.3634], ["B", 0.4454, 0.314, 0.6475], ["B", 0.7864, 0.2254, 0.481], ["B", 0.3801, 0.0167, 0.0154], ["N", 0.0088, 0.8245, 0.6023], ["N", 0.5532, 0.5938, 0.6004], ["B", 0.3359, 0.8552, 0.15], ["N", 0.4867, 0.4803, 0.8405], ["B", 0.4988, 0.976, 0.2729], ["N", 0.2787, 0.7468, 0.1703], ["N", 0.707, 0.1307, 0.8675], ["N", 0.9435, 0.3247, 0.0964], ["N", 0.3644, 0.3386, 0.7304], ["B", 0.7974, 0.4393, 0.7013], ["N", 0.75, 0.1097, 0.4272], ["B", 0.396, 0.8637, 0.3561], ["B", 0.7393, 0.4288, 0.9056], ["Al", 0.2156, 0.2784, 0.7128], ["B", 0.5397, 0.6579, 0.1043], ["N", 0.1349, 0.4054, 0.1893], ["N", 0.1894, 0.5734, 0.0702], ["N", 0.1552, 0.5011, 0.4706], ["N", 0.9983, 0.6256, 0.3549], ["B", 0.8033, 0.4882, 0.2453], ["N", 0.2797, 0.322, 0.0453], ["Al", 0.5928, 0.5557, 0.7479], ["N", 0.8346, 0.9038, 0.0411], ["N", 0.2866, 0.2639, 0.2548], ["N", 0.516, 0.2987, 0.3639], ["B", 0.4856, 0.5615, 0.5053], ["B", 0.2869, 0.5121, 0.4528], ["B", 0.8345, 0.5931, 0.0539], ["B", 0.8359, 0.0772, 0.3387], ["N", 0.9013, 0.3662, 0.7216], ["N", 0.9587, 0.0891, 0.3745], ["N", 0.7479, 0.9793, 0.7048], ["B", 0.3164, 0.0676, 0.6755], ["B", 0.4329, 0.8865, 0.6541], ["B", 0.3646, 0.2418, 0.0013], ["N", 0.0667, 0.7768, 0.8013], ["N", 0.5311, 0.5077, 0.4038], ["N", 0.4893, 0.0047, 0.9563], ["B", 0.2116, 0.8806, 0.9793], ["B", 0.5892, 0.1308, 0.141], ["N", 0.1208, 0.5751, 0.8606], ["B", 0.9002, 0.2798, 0.8126], ["B", 0.5365, 0.5033, 0.9517], ["B", 0.2393, 0.3264, 0.1646], ["B", 0.9427, 0.2022, 0.0771], ["B", 0.3904, 0.0225, 0.4843], ["B", 0.2514, 0.179, 0.5067], ["N", 0.4574, 0.2851, 0.9287], ["N", 0.0274, 0.8727, 0.3632], ["B", 0.5747, 0.8199, 0.8216], ["B", 0.0245, 0.8564, 0.2406], ["N", 0.4035, 0.8995, 0.2408], ["N", 0.5113, 0.6001, 0.0144], ["N", 0.3334, 0.1184, 0.4347], ["Al", 0.0328, 0.4969, 0.7448], ["N", 0.3228, 0.1247, 0.0069], ["B", 0.2632, 0.3242, 0.3616], ["B", 0.1287, 0.7002, 0.8755], ["N", 0.0574, 0.1472, 0.0648], ["N", 0.0626, 0.9725, 0.208], ["N", 0.3259, 0.7666, 0.3911], ["N", 0.8278, 0.4898, 0.9859], ["B", 0.9502, 0.6539, 0.2307], ["N", 0.5279, 0.2911, 0.5778], ["N", 0.9658, 0.7669, 0.178], ["B", 0.871, 0.6003, 0.5948], ["B", 0.0107, 0.7401, 0.6948], ["B", 0.6953, 0.9762, 0.2036], ["B", 0.9642, 0.3176, 0.6167], ["B", 0.2255, 0.692, 0.0688], ["N", 0.9662, 0.1749, 0.8035], ["B", 0.7442, 0.749, 0.4624], ["B", 0.4616, 0.4084, 0.3754], ["N", 0.1928, 0.2867, 0.4613], ["N", 0.3363, 0.4214, 0.3868], ["N", 0.7203, 0.4686, 0.7868], ["N", 0.7219, 0.8598, 0.5156], ["B", 0.5228, 0.7019, 0.6508], ["B", 0.2909, 0.1352, 0.8845], ["B", 0.5985, 0.9584, 0.9895], ["B", 0.3649, 0.7171, 0.5034], ["B", 0.7826, 0.1858, 0.9441], ["N", 0.096, 0.3974, 0.9714], ["B", 0.8723, 0.379, 0.009], ["B", 0.9858, 0.0889, 0.7165], ["N", 0.8212, 0.3074, 0.9131], ["N", 0.6081, 0.2517, 0.0976], ["B", 0.1418, 0.3834, 0.5197], ["Al", 0.9874, 0.7648, 0.4624], ["N", 0.9119, 0.2447, 0.527], ["N", 0.1318, 0.9556, 0.9229], ["N", 0.3596, 0.5929, 0.5086], ["N", 0.8042, 0.0245, 0.2281], ["N", 0.1979, 0.2242, 0.8663], ["N", 0.8186, 0.495, 0.3736], ["N", 0.8509, 0.6794, 0.493], ["B", 0.7704, 0.4361, 0.4792], ["B", 0.8837, 0.7974, 0.0859], ["N", 0.087, 0.3665, 0.6363], ["Al", 0.4151, 0.1889, 0.312], ["B", 0.962, 0.13, 0.4954], ["B", 0.7274, 0.0555, 0.7875], ["B", 0.7419, 0.912, 0.6172], ["N", 0.4898, 0.9031, 0.7684], ["B", 0.0671, 0.0528, 0.1276], ["N", 0.1957, 0.7558, 0.968], ["N", 0.9887, 0.0608, 0.5905], ["N", 0.6448, 0.8573, 0.9298], ["N", 0.375, 0.9858, 0.6027], ["B", 0.0717, 0.8987, 0.8305], ["N", 0.876, 0.5704, 0.1771], ["N", 0.2, 0.5969, 0.2868], ["B", 0.1789, 0.5252, 0.1829], ["N", 0.6276, 0.4103, 0.9869], ["N", 0.8045, 0.4941, 0.5856], ["B", 0.5843, 0.3033, 0.4702], ["Al", 0.0786, 0.1097, 0.907], ["B", 0.1147, 0.5652, 0.3744], ["N", 0.9625, 0.6228, 0.675], ["N", 0.4356, 0.7762, 0.5961], ["Al", 0.625, 0.5714, 0.3008], ["N", 0.5679, 0.7007, 0.206], ["B", 0.5619, 0.2986, 0.9902], ["N", 0.6238, 0.9088, 0.2788], ["N", 0.5859, 0.7175, 0.7592], ["B", 0.6251, 0.779, 0.281], ["B", 0.011, 0.9425, 0.6322], ["B", 0.1911, 0.3154, 0.9592], ["B", 0.2707, 0.7021, 0.2866], ["B", 0.0224, 0.9923, 0.3313], ["B", 0.7552, 0.8212, 0.9808], ["N", 0.0216, 0.9753, 0.7511], ["N", 0.843, 0.1378, 0.0401], ["N", 0.8174, 0.7121, 0.0205], ["B", 0.8861, 0.5919, 0.4059], ["B", 0.4339, 0.3728, 0.8328], ["N", 0.3106, 0.9177, 0.0479], ["B", 0.8053, 0.0237, 0.089]]}, "structure_after_r2scan": {"lattice_angstrom": [[11.718, -0.129, -0.3], [-0.129, 11.41, -0.217], [-0.3, -0.217, 11.734]], "sites_fractional": [["Al", 0.6497, 0.9773, 0.4303], ["N", 0.6881, 0.4488, 0.2027], ["B", 0.65, 0.3729, 0.1091], ["N", 0.5078, 0.094, 0.2182], ["N", 0.3414, 0.0577, 0.7977], ["N", 0.2385, 0.1419, 0.621], ["B", 0.0597, 0.3748, 0.0935], ["B", 0.4423, 0.9908, 0.8393], ["N", 0.7116, 0.3226, 0.4775], ["N", 0.4863, 0.9629, 0.4203], ["N", 0.6563, 0.023, 0.0915], ["B", 0.1329, 0.5161, 0.9715], ["N", 0.6916, 0.7114, 0.355], ["B", 0.4427, 0.3168, 0.6404], ["B", 0.7845, 0.2251, 0.4836], ["B", 0.3814, 0.0185, 0.0203], ["N", 0.0275, 0.8254, 0.5994], ["N", 0.5571, 0.593, 0.5948], ["B", 0.3314, 0.8589, 0.1575], ["N", 0.4979, 0.4763, 0.8286], ["B", 0.5045, 0.977, 0.2689], ["N", 0.2657, 0.7552, 0.1794], ["N", 0.6974, 0.1242, 0.871], ["N", 0.943, 0.3293, 0.0965], ["N", 0.3635, 0.3346, 0.7223], ["B", 0.8034, 0.4421, 0.6999], ["N", 0.7517, 0.1077, 0.4276], ["B", 0.401, 0.8697, 0.3609], ["B", 0.7424, 0.4239, 0.8998], ["Al", 0.2157, 0.2716, 0.7094], ["B", 0.5308, 0.6535, 0.1028], ["N", 0.139, 0.4016, 0.1901], ["N", 0.1742, 0.5766, 0.0782], ["N", 0.1575, 0.4956, 0.4667], ["N", 0.9983, 0.6256, 0.3567], ["B", 0.7994, 0.4875, 0.2464], ["N", 0.2798, 0.3234, 0.049], ["Al", 0.5993, 0.5526, 0.7396], ["N", 0.8303, 0.9048, 0.0484], ["N", 0.2799, 0.2519, 0.2535], ["N", 0.5122, 0.2959, 0.3636], ["B", 0.4861, 0.563, 0.4983], ["B", 0.2871, 0.5092, 0.446], ["B", 0.8282, 0.5913, 0.0589], ["B", 0.8365, 0.0794, 0.3419], ["N", 0.9079, 0.3696, 0.7246], ["N", 0.958, 0.0945, 0.3797], ["N", 0.7522, 0.9752, 0.7089], ["B", 0.3174, 0.0629, 0.6732], ["B", 0.443, 0.8903, 0.6527], ["B", 0.3623, 0.2463, 0.0012], ["N", 0.0785, 0.7779, 0.7987], ["N", 0.5265, 0.5092, 0.3968], ["N", 0.4836, 0.999, 0.9591], ["B", 0.2098, 0.8851, 0.9885], ["B", 0.5853, 0.1319, 0.1389], ["N", 0.1156, 0.5729, 0.8667], ["B", 0.901, 0.2807, 0.8122], ["B", 0.5441, 0.4993, 0.9427], ["B", 0.2404, 0.3219, 0.1659], ["B", 0.9393, 0.2047, 0.0766], ["B", 0.3995, 0.0263, 0.4887], ["B", 0.2523, 0.1725, 0.5043], ["N", 0.4476, 0.2929, 0.9276], ["N", 0.0305, 0.8802, 0.3646], ["B", 0.576, 0.8208, 0.8224], ["B", 0.0245, 0.862, 0.2436], ["N", 0.4061, 0.8997, 0.2472], ["N", 0.5129, 0.5918, 0.0102], ["N", 0.3365, 0.1159, 0.436], ["Al", 0.0376, 0.4962, 0.741], ["N", 0.3244, 0.1251, 0.0012], ["B", 0.2585, 0.3149, 0.3603], ["B", 0.127, 0.7005, 0.8804], ["N", 0.051, 0.148, 0.0637], ["N", 0.0573, 0.9813, 0.2121], ["N", 0.3273, 0.7752, 0.3946], ["N", 0.8282, 0.4891, 0.9855], ["B", 0.9497, 0.6536, 0.2329], ["N", 0.5262, 0.3007, 0.5747], ["N", 0.9646, 0.7673, 0.1813], ["B", 0.879, 0.6026, 0.5918], ["B", 0.0275, 0.7414, 0.6887], ["B", 0.6934, 0.9783, 0.2059], ["B", 0.9654, 0.3185, 0.6199], ["B", 0.211, 0.6969, 0.0787], ["N", 0.9622, 0.1737, 0.8053], ["B", 0.7507, 0.7481, 0.4567], ["B", 0.4562, 0.4048, 0.3715], ["N", 0.1929, 0.2796, 0.4592], ["N", 0.3334, 0.4144, 0.3843], ["N", 0.726, 0.4664, 0.782], ["N", 0.7301, 0.8598, 0.5128], ["B", 0.5285, 0.7018, 0.6487], ["B", 0.2891, 0.1299, 0.8815], ["B", 0.5944, 0.958, 0.9919], ["B", 0.3701, 0.7215, 0.5009], ["B", 0.7795, 0.1836, 0.9436], ["N", 0.094, 0.3912, 0.9731], ["B", 0.8752, 0.38, 0.006], ["B", 0.9861, 0.089, 0.7175], ["N", 0.8225, 0.3039, 0.9075], ["N", 0.6017, 0.2514, 0.0915], ["B", 0.1422, 0.3776, 0.5166], ["Al", 0.9904, 0.7707, 0.4592], ["N", 0.9081, 0.2448, 0.5316], ["N", 0.1334, 0.9602, 0.9298], ["N", 0.3619, 0.5957, 0.5004], ["N", 0.8021, 0.028, 0.2307], ["N", 0.1994, 0.2237, 0.8629], ["N", 0.8198, 0.4897, 0.3733], ["N", 0.8559, 0.6806, 0.4909], ["B", 0.7706, 0.4363, 0.4781], ["B", 0.878, 0.7982, 0.0934], ["N", 0.0889, 0.3642, 0.6321], ["Al", 0.4109, 0.1806, 0.3108], ["B", 0.96, 0.1313, 0.5004], ["B", 0.7208, 0.0496, 0.7907], ["B", 0.7482, 0.9086, 0.6184], ["N", 0.4956, 0.9064, 0.7687], ["B", 0.0643, 0.0576, 0.13], ["N", 0.1869, 0.7589, 0.9784], ["N", 0.9879, 0.0612, 0.593], ["N", 0.6411, 0.8567, 0.9333], ["N", 0.3842, 0.9886, 0.6026], ["B", 0.0811, 0.9015, 0.8307], ["N", 0.8714, 0.5694, 0.1808], ["N", 0.1959, 0.6015, 0.293], ["B", 0.1739, 0.5263, 0.1879], ["N", 0.6317, 0.4053, 0.9782], ["N", 0.8091, 0.4961, 0.5859], ["B", 0.5822, 0.3054, 0.47], ["Al", 0.0779, 0.1113, 0.9075], ["B", 0.1147, 0.5655, 0.3777], ["N", 0.9759, 0.623, 0.6672], ["N", 0.4457, 0.7786, 0.5931], ["Al", 0.618, 0.5688, 0.296], ["N", 0.554, 0.6977, 0.2075], ["B", 0.5571, 0.297, 0.983], ["N", 0.6238, 0.9102, 0.2772], ["N", 0.5901, 0.717, 0.7587], ["B", 0.623, 0.7777, 0.2782], ["B", 0.0234, 0.9453, 0.632], ["B", 0.192, 0.3158, 0.9598], ["B", 0.2644, 0.7106, 0.2926], ["B", 0.0215, 0.0002, 0.3343], ["B", 0.7488, 0.82, 0.9875], ["N", 0.0349, 0.9796, 0.7512], ["N", 0.837, 0.14, 0.0426], ["N", 0.8062, 0.7101, 0.0289], ["B", 0.8886, 0.5894, 0.4051], ["B", 0.4339, 0.3725, 0.8257], ["N", 0.3117, 0.9216, 0.0571], ["B", 0.8001, 0.0275, 0.0938]]}, "run_times": ["r²SCAN and HSE06 on the channel's crystal in our DFT code (4 atoms): 11 s on 16 vCPUs (Intel Xeon).", "melt, quench and vibrations of the glass with PET-MAD, 6 runs (154 atoms): 3,188 to 6,088 s each on 4 vCPUs (AMD EPYC).", "r²SCAN relaxation of the glass in our DFT code, 5 runs (154 atoms): 129 to 346 s each on 16 vCPUs (AMD EPYC, Intel Xeon).", "levels of the glass in our DFT code, once with HSE06 and twice with dielectric-dependent PBE0, 5 runs (154 atoms): 174 to 491 s each on 16 vCPUs (AMD EPYC, Intel Xeon).", "r²SCAN relaxation of the glass in our DFT code, with no result: 272 s on 16 vCPUs (AMD EPYC).", "melt and quench of the insulator on the channel with PET-MAD, 10 runs (340 atoms): 1,468 to 4,563 s each on 16 vCPUs (AMD EPYC, Intel Xeon).", "r²SCAN relaxation of the stack in our DFT code, 10 runs (430 atoms): 308 to 1,244 s each on 16 vCPUs (AMD EPYC, Intel Xeon)."]}